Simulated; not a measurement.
{"what": "The least recoil energy that knocks H₂O off a surface, as in sputtering and in the ion step of plasma atomic layer etching", "surface": "hydroxylated monoclinic HfO₂(-111), with 2.3 terminal OH and 2.3 bridging OH per nm², then modified (added HCl: 1 in the cell, or 0.8 per nm²)", "kick": "It's given to the group H₂O, led by its O, along the outward normal. All its atoms get the same velocity, whereas a real collision usually hits one. Of a recoil of the O alone, only 89% would be the motion of the group as a whole, so its threshold could be quite different.", "series": "Other records change the material, its ending, the modifier, its coverage, the kicked atoms or the angle.", "method": "Born–Oppenheimer molecular dynamics in plane-wave PAW DFT, with r²SCAN in VASP, a cutoff of 400 eV and no dipole correction. It has Γ alone, Gaussian smearing of 0.08 eV, whose free energy it follows, and the PAW files Cl, H, Hf_pv and O.", "search": "The kicked atoms are given one common velocity, and the rest start still, at 0 K. Velocity Verlet moves them on VASP's forces, with no thermostat and a time step that keeps each move under about 0.1 Å. As bonds stretch, the electrons are solved again from spin-polarised starts, and a lower state is taken. A trial near the threshold then goes back to about where that state became the lower. The energy that it still gains is added to the outward motion of the kicked atoms and their ligands. A trial ends once the leading atom has turned back, or has come clear, with whatever it carries, by 2.5 Å more than the covalent radii's sum and at least 4 Å, or by 0.8 Å less once it's over the whole slab and pulled by under 0.2 eV/Å. One that does neither in 1.6 ps or 700 steps, or that nears the slab's next image, counts as not leaving. One that is clear counts as leaving if it has energy to spare. That is its kinetic energy along the normal, less the binding that remains and the numerical drift of the total energy, of which a hot molecule, or one with atoms that weren't kicked, is charged only its rise's share. The binding comes from the slab and the fragment calculated apart, each neutral and as it stands. Kicks are tried until one that takes it off and one that doesn't lie within 6%. That assumes that a stronger kick never does less, which can fail where the atom runs into others or can take them with it. Where that seemed likely, a weaker kick was tried too.", "limits": "This is one site and one direction, and counts only the first flight. What leaves is taken to be neutral, and the electrons stay in their lowest state that was found. Their total spin is free to change, which a real flight may be too quick for, and would then cost more. There are no vibrations, which would spread the threshold, and no spin–orbit coupling, which would lower it for a heavy open-shell atom. It isn't the ion energy at which sputtering begins, since an ion passes on only part of its energy, and that has to be turned outwards.", "check_against_measurements": "Three thresholds in r²SCAN were checked against electron-beam damage. A threshold's largest part is the energy to free an atom, which was checked by 24 elements' cohesive energies, without zero-point or spin–orbit terms. In r²SCAN those are a mean of 0.36 eV (6%) off, and the differences between elements 0.51 eV (25%), of which 94% have the right sign. The three thresholds meet the marks that were set beforehand, and those differences miss theirs, of 20%. Neither check has a surface of this sort, so it's unchecked.", "slab": "Hf₃₆ClH₁₃O₇₈, over 131 Å². The slab was cut from the bulk crystal, with 3 trilayers, of which the lowest is held. Water was split on it, at places that were sought with the learned potential PET-MAD and ranked in r²SCAN+rVV10. Its back has the same ending, which is held too. Of the surface before its modification: A terminal OH can lean over to bridge two Hf at almost no change of energy, so an adsorbate can move it. On the like face of ZrO₂ every OH is bridging. The modified layer is the lowest, in r²SCAN+rVV10 in our DFT code, of those that learned potentials proposed after 4,230 trial structures. A plasma leaves a layer that is less ordered, and often thicker. Its lattice is r²SCAN+rVV10's, from our DFT code. Its free atoms were relaxed in r²SCAN in VASP, to a largest force of 0.03 eV/Å.", "threshold_in_r²SCAN": {"eV": 1.62, "between_eV": [1.62, 1.709], "found": "where the spare energy vanishes, by interpolation", "the_O_leaves_just_above_it_as": "H₂O", "ratio_to_the_frozen_removal_energy": 0.89}, "the_kicked_atoms": {"about": "In r²SCAN, before the kick. Bonds are judged by distance, up to 1.25 times the covalent radii's sum, but none is counted between a compound's cations, and only one for an H on a non-metal. Bader's charges scatter by about 0.1 e between like atoms.", "kicked_mass_Da": 18.0, "depth_of_the_O_under_the_highest_atom_Å": 0.59, "bonds_to_the_rest_Å": {"O–Hf": [2.25]}, "bonds_within_the_group_Å": {"O–H": [0.97, 1.02]}, "Bader_charges_e": {"the_kicked_O": -1.34, "the_whole_group": 0.03, "mean_of_the_atoms_that_hold_it": {"Hf": 2.66}}, "the_slab's_gap_on_these_k_points_eV": 4.6}, "frozen_removal_energy": {"about": "The energy to take the kicked atoms far away with every atom frozen, theirs and the slab's, as single points on the r²SCAN structure. The slab and the free atoms are each neutral, and each the lowest that a few starting spins led to. The other methods start from r²SCAN's electronic states, and only rVV10 has long-range dispersion. Nothing relaxes, so it's more than a desorption energy.", "eV": {"r²SCAN": 1.82, "r²SCAN+rVV10": 1.96, "PBEsol": 1.8, "RPBE": 1.17, "HSE06": 1.67}, "the_methods": "agree that it costs energy", "spread_eV": 0.8, "spread_%_of_r²SCAN's": 43.8, "moments_in_r²SCAN_μB": {"free H₂O": 0, "the slab that is left": 0.0}}, "trials_in_r²SCAN": [{"kick_eV": 1.62, "outcome": "H₂O comes clear, but would fall back", "after_fs": 141, "steps_calculated": 94, "highest_rise_of_the_group's_centre_Å": 3.01, "binding_that_remains_eV": 0.08, "spare_eV": 0.0, "drift_of_the_total_energy_%_of_the_kick": 6.0}, {"kick_eV": 1.709, "outcome": "H₂O leaves", "after_fs": 118, "steps_calculated": 79, "highest_rise_of_the_group's_centre_Å": 2.89, "binding_that_remains_eV": 0.09, "spare_eV": 0.09, "drift_of_the_total_energy_%_of_the_kick": 5.7}, {"kick_eV": 2.849, "outcome": "H₂O leaves", "after_fs": 64, "steps_calculated": 43, "highest_rise_of_the_group's_centre_Å": 2.81, "kinetic_energy_along_the_normal_eV": 1.39, "binding_that_remains_eV": 0.11, "spare_eV": 1.19, "drift_of_the_total_energy_%_of_the_kick": 3.1}], "the_slowest_flight_that_left": {"about": "In r²SCAN, after the kick of 1.709 eV. The rise, the kinetic energy and the pull are along the normal, for the centre of mass of the kicked atoms with any ligands that hung on them, less any that have broken away. Their moment is that within the PAW spheres, which hold only part of it.", "columns": ["fs", "rise_Å", "kinetic_energy_eV", "the_cell's_potential_energy_eV", "pull_back_eV_per_Å", "moment_μB"], "rows": [[13.3, 0.53, 1.23, 0.46, 1.13, 0.0], [28.3, 1.02, 0.79, 0.92, 0.7, 0.0], [47.8, 1.53, 0.52, 1.17, 0.42, 0.0], [70.3, 2.01, 0.37, 1.28, 0.21, 0.0], [97.3, 2.52, 0.3, 1.32, 0.11, 0.0]], "hardest_pull_eV_per_Å": 1.2, "at_a_rise_of_Å": 0.42, "as_H₂O_comes_clear": {"angle_from_the_normal_deg": 18, "kinetic_energy_of_its_sideways_motion_eV": 0.03, "kinetic_energy_of_its_rotation_and_vibration_eV": 0.0, "kinetic_energy_of_the_slab_eV": 0.13, "largest_move_of_an_atom_of_the_slab_Å": 0.53}}, "tests_of_the_method": {"The frozen removal energy in r²SCAN on a shifted 2×2 mesh": {"eV": 1.82, "difference_eV": 0.0, "difference_%": -0.1}}, "structure": {"about": "In Å, with atoms counted from 0.", "cell": [[11.87, 0.0, 0.0], [-4.945, 11.033, 0.0], [0.0, 0.0, 25.7]], "symbols": ["H", "H", "H", "O", "O", "O", "H", "H", "H", "O", "O", "O", "O", "O", "O", "O", "O", "O", "Hf", "Hf", "Hf", "O", "O", "O", "Hf", "Hf", "Hf", "Hf", "Hf", "Hf", "O", "O", "O", "Hf", "Hf", "Hf", "O", "O", "O", "O", "O", "O", "O", "O", "O", "O", "O", "O", "O", "O", "O", "O", "O", "O", "Hf", "Hf", "Hf", "Hf", "Hf", "Hf", "O", "O", "O", "Hf", "Hf", "Hf", "O", "O", "O", "Hf", "Hf", "Hf", "O", "O", "O", "O", "O", "O", "O", "O", "O", "O", "O", "O", "O", "O", "O", "O", "O", "O", "Hf", "Hf", "Hf", "O", "O", "O", "Hf", "Hf", "Hf", "Hf", "Hf", "Hf", "O", "O", "O", "Hf", "Hf", "Hf", "O", "O", "O", "O", "O", "O", "O", "O", "O", "H", "O", "O", "O", "H", "H", "H", "H", "H", "Cl", "H"], "positions": [[0.148, 4.439, 2.0], [6.411, 8.122, 2.001], [5.751, 0.775, 2.004], [0.933, 4.409, 2.553], [7.196, 8.091, 2.554], [6.536, 0.742, 2.556], [1.708, 5.995, 2.787], [-3.897, 9.674, 2.787], [7.313, 2.317, 2.789], [2.221, 6.74, 3.193], [-3.384, 10.418, 3.194], [7.827, 3.063, 3.194], [-0.62, 7.793, 3.717], [10.59, 0.437, 3.717], [4.985, 4.115, 3.717], [4.84, 7.878, 3.891], [4.18, 0.523, 3.891], [-1.425, 4.201, 3.891], [9.5, 2.307, 4.263], [-1.71, 9.662, 4.263], [3.895, 5.984, 4.263], [2.403, 9.348, 4.307], [8.008, 5.67, 4.308], [1.743, 1.992, 4.309], [-1.849, 6.241, 4.467], [4.416, 9.918, 4.467], [3.756, 2.563, 4.468], [0.655, 3.841, 4.484], [6.92, 7.519, 4.484], [6.26, 0.164, 4.485], [-2.957, 8.05, 4.527], [8.253, 0.694, 4.528], [2.648, 4.372, 4.528], [1.168, 7.764, 4.787], [0.508, 0.409, 4.787], [6.774, 4.087, 4.787], [0.213, 5.793, 5.187], [6.478, 9.47, 5.187], [5.817, 2.116, 5.188], [-0.556, 2.245, 5.378], [5.71, 5.923, 5.378], [0.104, 9.6, 5.378], [2.897, 6.879, 5.728], [-2.708, 10.556, 5.728], [8.502, 3.201, 5.728], [-1.893, 6.447, 6.435], [4.364, 10.14, 6.423], [3.706, 2.767, 6.432], [6.608, 0.155, 6.79], [7.275, 7.493, 6.788], [1.015, 3.843, 6.821], [0.867, 7.646, 6.934], [6.467, 3.982, 6.934], [0.201, 0.312, 6.939], [-0.124, 5.654, 7.283], [5.484, 1.982, 7.31], [6.155, 9.341, 7.282], [5.988, 5.951, 7.543], [-0.271, 2.299, 7.604], [0.386, 9.636, 7.533], [4.221, 0.402, 7.597], [4.883, 7.767, 7.555], [-1.385, 4.093, 7.584], [-2.703, 10.84, 7.746], [2.928, 7.198, 7.72], [8.524, 3.498, 7.755], [9.635, 1.689, 7.713], [-1.583, 9.024, 7.683], [4.005, 5.359, 7.695], [-2.851, 7.475, 7.977], [8.361, 0.121, 7.968], [2.795, 3.751, 7.994], [8.022, 5.472, 8.348], [2.424, 9.158, 8.315], [1.767, 1.782, 8.348], [1.628, 5.635, 8.546], [7.249, 1.96, 8.487], [-3.985, 9.305, 8.467], [-1.038, 6.634, 8.87], [5.18, 10.326, 8.829], [4.532, 2.95, 8.863], [5.946, 6.237, 9.568], [0.379, 9.883, 9.56], [-0.241, 2.635, 9.633], [-2.418, 10.835, 9.894], [8.837, 3.546, 9.952], [3.222, 7.248, 9.848], [-3.187, 7.373, 10.04], [3.037, 11.004, 10.055], [2.454, 3.66, 10.099], [2.14, 9.063, 10.471], [7.726, 5.371, 10.467], [1.45, 1.649, 10.481], [0.092, 5.117, 11.09], [6.246, 8.727, 10.761], [5.594, 1.39, 10.772], [-3.637, 9.26, 10.807], [7.607, 1.952, 10.736], [1.989, 5.645, 10.594], [-1.094, 6.923, 10.821], [5.14, 10.562, 10.783], [4.471, 3.174, 10.911], [0.949, 7.462, 10.972], [6.483, 3.802, 10.809], [0.232, 0.056, 10.953], [-1.288, 3.507, 11.24], [-0.613, 10.82, 11.007], [4.98, 7.162, 11.035], [-1.538, 8.916, 11.407], [3.844, 5.349, 11.501], [9.636, 1.495, 11.26], [-2.343, 5.43, 11.455], [3.905, 9.019, 11.552], [3.235, 1.58, 11.526], [6.632, 6.35, 12.09], [1.076, 10.069, 12.077], [0.5, 2.604, 12.06], [1.574, 10.771, 12.542], [7.97, 8.668, 12.727], [7.274, 1.707, 12.751], [5.128, 3.142, 13.057], [5.395, 4.038, 13.319], [5.98, 2.576, 13.082], [8.744, 8.623, 13.3], [7.151, 7.083, 12.52], [8.046, 1.894, 13.311], [-1.903, 3.394, 13.648], [0.469, 2.361, 12.992]], "held_atoms": [0, 1, 2, 3, 4, 5, 6, 7, 8, 9, 10, 11, 12, 13, 14, 15, 16, 17, 18, 19, 20, 21, 22, 23, 24, 25, 26, 27, 28, 29, 30, 31, 32, 33, 34, 35, 36, 37, 38, 39, 40, 41, 42, 43, 44], "kicked_atoms": [120, 121, 122], "direction_of_the_kick": [0, 0, 1], "moves_of_over_0.2_Å_by_the_end_of_the_trial_at_1.709_eV": {"O 103": [-0.02, -0.03, 0.2], "O 119": [0.09, -0.45, -0.02], "O 120": [0.15, -0.27, 2.92], "H 121": [0.36, -0.4, 3.01], "H 122": [-0.13, -0.05, 2.18], "H 125": [0.07, -0.52, 0.02]}}, "run_times": ["r²SCAN relaxation in VASP (128 atoms): 751 s on 32 vCPUs (AMD EPYC).", "single point in VASP (r²SCAN), 7 runs (125 to 128 atoms): 138 to 485 s each on 32 vCPUs (AMD EPYC, Intel Xeon).", "single points of a free atom or molecule in VASP, in several spin states (r²SCAN), 4 runs (3 atoms): 34 to 40 s each on 16 vCPUs (AMD EPYC, Intel Xeon).", "a leg of a r²SCAN trajectory in VASP, 5 runs (128 atoms): 199 to 4,553 s each on 32 vCPUs (AMD EPYC, Intel Xeon).", "single points in VASP (r²SCAN, r²SCAN+rVV10, PBEsol, RPBE), 2 runs (125 to 128 atoms): 197 to 243 s each on 32 vCPUs (AMD EPYC).", "single points of a free atom or molecule in VASP, in several spin states (r²SCAN, r²SCAN+rVV10, PBEsol, RPBE) (3 atoms): 83 s on 16 vCPUs (Intel Xeon).", "r²SCAN single point in VASP, with Bader's charges by critic2 (128 atoms): 218 s on 32 vCPUs (AMD EPYC).", "single points in VASP (r²SCAN, HSE06), 2 runs (125 to 128 atoms): 857 to 1,182 s each on 32 vCPUs (AMD EPYC, Intel Xeon).", "single points of a free atom or molecule in VASP, in several spin states (r²SCAN, HSE06) (3 atoms): 73 s on 16 vCPUs (Intel Xeon)."]}